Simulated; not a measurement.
{"formula": "TiAs2O7", "space_group": "C2/c", "property": "spin–orbit splittings at the band edges", "method": {"name": "r²SCAN with spin–orbit coupling", "program": "dft", "known_error": "In our tests on 11 semiconductors with no atom heavier than tellurium, r²SCAN's split-off energies were typically 5% under the measured ones (in Carrier and Wei, arXiv:cond-mat/0403409), while its gaps are usually too narrow, and its spin splittings have had only one test against measurement (Sakano et al., arXiv:1205.3005)."}, "notes": ["The bands, and so the gap, were made self-consistent with spin–orbit coupling, with no atom moved.", "The crystal has an inversion, which with time reversal keeps every level twofold, so no band's spins are split.", "Coordinates of k are in the reciprocal axes of the conventional cell.", "The remaining notes are on the crystal's structure and ground state.", "In a wide-gap oxide of Ti, V, Nb, Ta, Mo or W, the gap in r²SCAN is typically 0 to 15% below the measured edge of absorption, by our tests."], "structure": {"cell": {"a": 6.903, "b": 7.972, "c": 9.46, "beta": 103.97}, "sites": [["Ti", "4a", 0, 0, 0], ["As", "8f", 0.1945, 0.3665, 0.1988], ["O", "4e", 0, 0.4716, 0.25], ["O", "8f", 0.1061, 0.1817, 0.13], ["O", "8f", 0.1296, 0.1607, 0.6466], ["O", "8f", 0.2407, 0.0084, 0.9227]], "relaxed_in": "r²SCAN", "starting_structure": "a measured one from the Crystallography Open Database"}, "values": {"r²SCAN_gap_without_the_coupling_eV": 3.28, "r²SCAN_gap_with_the_coupling_eV": 3.28, "valence_top_at": "near k = (0.08, 0, 0.24)", "conduction_bottom_at": "zone-boundary point k = (0, 1, 0)", "valence_spin_splitting_meV": 0, "valence_spin_splitting_coefficient_α_eV_Å": 0, "conduction_spin_splitting_meV": 0, "conduction_spin_splitting_coefficient_α_eV_Å": 0}, "ground_state": {"method": "r²SCAN", "program": "dft", "energy_above_hull_meV_per_atom": 0, "magnetic_order": "none"}, "notes_on_the_results": {"notes": ["Without the coupling, neither edge is a threefold level that lies clear of the other bands, so no split-off energy is given."]}, "run_times": {"this_property": ["r²SCAN+SOC single point with band energies (20 atoms, 45 k-points, with a search for the band edges): 3.3 min on 16 vCPUs (AMD EPYC)."]}}